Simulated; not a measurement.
{"formula": "CaGa2As2", "space_group": "P6_3/mmc", "property": "point defect", "of": {"defect": "Sn on As's site"}, "method": {"name": "r²SCAN supercell at one k-point, searched from several starting structures in PBEsol, corrected for its size, and set against HSE06's band edges", "program": "VASP 6.6.1, with our DFT code for the band edges and the permittivity, and pydefect 0.10.1 for the correction", "known_error": "Twenty-four acceptors' levels were 0.26 eV from measured ones on average, and mostly too deep; formation energies were 0.5 eV off for Schottky and Frenkel pairs, nearly all in halides, and a like calculation of neutral oxygen vacancies was 0.8 eV off."}, "notes": ["Charges from +1 to −1 were calculated, in a supercell of 70 atoms whose images lie 10.5 Å apart. There, at one mean-value k-point, away from Γ, VASP relaxed eight defect structures with PBEsol, and then, with r²SCAN, the best at each charge that the defect held. A relaxation stops, often at its first step in the second functional, once it is predicted to gain under 4 meV more in the first or 8 meV in the second, and that gain is counted. One that runs out of steps may have up to 50 meV left. The size correction (after Kumagai and Oba) uses a static permittivity of 16 to 20 by axis, from our DFT code's perturbation theory with r²SCAN. That functional gives this crystal a direct gap of only 0.44 eV, so the permittivity is a rough one, from a coarse k-mesh that avoids the points of high symmetry.", "Only the nearest neighbours are listed, so longer bonds may be left out."], "caution": "Some of these results are doubtful; see the notes after them.", "values": {"host_band_gap_eV": 0.48, "stable_charges": [0, -1], "transition_levels": [{"charges": "0/-1", "above_valence_band_eV": 0.01, "below_conduction_band_eV": 0.47, "kind": "shallow acceptor"}], "formation_energy_with_fermi_level_at_valence_band_top_eV": {"0": 0.56, "-1": 0.57}, "formation_energy_with_fermi_level_in_mid_gap_eV": 0.33, "growth_for_these_energies": {"favours_the_defect": "most", "chemical_potentials_from_elements_at_0_K_eV": {"Sn": 0.0, "As": -0.95}, "in_equilibrium_with": ["elemental Sn", "solid CaGaAs (structure by analogy)", "solid CaGa₄ from the Materials Project"]}}, "structure": {"cell": {"a": 3.975, "c": 16.729}, "sites": [["Ca", "2a", 0, 0, 0], ["Ga", "4f", "1/3", "2/3", 0.1769], ["As", "4f", "1/3", "2/3", 0.6153]], "relaxed_in": "r²SCAN", "starting_structure": "a guess, made by putting other elements into another crystal's structure, and relaxing or resizing it with learned potentials"}, "ground_state": {"method": "r²SCAN", "program": "our DFT code", "energy_above_hull_meV_per_atom": 0, "magnetic_order": "none"}, "notes_on_the_results": {"notes": ["Aligned by the mean electrostatic potential, HSE06's valence-band top lies 0.09 eV below r²SCAN's, and its conduction-band bottom 0.14 eV above r²SCAN's, whose gap is 0.25 eV with the supercell's settings. Unless it is said below, a deep level stays put while those edges move, so its depth changes by that edge's shift.", "The level (0/−1) is shallow: no deeper state of its hole was found by a search that began in PBEsol, and a hydrogen-like model with a calculated band mass of 0.15 free-electron masses binds it by under 0.01 eV.", "At a charge of −1, it has 3 Ga at 2.59 Å and 3 Ca at 3.06 Å, where As had 3 Ga at 2.52 Å and 3 Ca at 3.00 Å.", "With the Fermi level at the valence-band top, the formation energy is 1.83 eV at a charge of +1. By these runs that charge is never stable, and in a larger cell the defect may not keep it.", "The remaining notes are on the crystal's structure and ground state.", "In r²SCAN, a gap as narrow as this crystal's is often half the real one, or less."]}, "run_times": {"this_property": ["Our DFT code, r²SCAN single point (10 atoms, 72 k-points): 11 s on 4 vCPUs (Intel Xeon).", "Our DFT code, HSE06 single point with band energies, 2 runs (10 atoms, 98 k-points): 47 s (bands at 1 k-point) and 58 s (bands at 3 k-points) on 16 vCPUs (AMD EPYC).", "Our DFT code, r²SCAN single point with band energies (10 atoms, 128 k-points, bands at 4 k-points): 11 s on 4 vCPUs (Intel Xeon).", "Our DFT code, r²SCAN DFPT permittivity and Born charges with their ground state (10 atoms, 72 k-points): 87 s on 16 vCPUs (AMD EPYC).", "Our DFT code, r²SCAN DFPT Γ-point phonons with their ground state (10 atoms, 72 k-points): 12 min on 16 vCPUs (Intel Xeon).", "pydefect, finite-size charge corrections, 8 runs: 2 to 3 s each on 4 vCPUs (Intel Xeon), summing to 17 s.", "Its runs, timed or not, include those on the perfect crystal, and any on an element, but not those behind its hull of competing phases."]}}